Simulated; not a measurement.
{"formula": "Bi2MgO4", "space_group": "C2/m", "property": "point defect", "of": {"defect": "Pb on Bi's site"}, "method": {"name": "r²SCAN supercell at one k-point, searched from several starting structures in PBEsol, relaxed in VASP, given its energies by single points in our DFT code, corrected for its size, and set against HSE06's band edges", "program": "VASP 6.6.1 for the supercells' structures, with our DFT code for their energies, our DFT code for the band edges and the permittivity, and pydefect 0.10.1 for the correction", "known_error": "Twenty-four acceptors' levels were 0.26 eV from measured ones on average, and mostly too deep, and localised holes were up to 0.8 eV too deep; formation energies were 0.5 eV off for Schottky and Frenkel pairs, nearly all in halides, and a like calculation of neutral oxygen vacancies was 0.8 eV off. All those tests but the oxygen vacancies' had VASP's energies for the supercells, and not our DFT code's. The cells weren't relaxed again in our DFT code, which would usually change the energies only slightly."}, "notes": ["Charges from +1 to −1 were calculated, in a supercell of 56 atoms whose images lie 9.5 Å apart. There, at one mean-value k-point, away from Γ, VASP relaxed eight defect structures with PBEsol, and then, with r²SCAN, the best at each charge that the defect held. A relaxation stops, often at its first step in the second functional, once it is predicted to gain under 4 meV more in the first or 8 meV in the second, and that gain is counted. One that runs out of steps may have up to 50 meV left. The size correction (after Kumagai and Oba) uses a static permittivity of 8 to 42 by axis.", "Spin–orbit coupling is left out, and could move a level in the 6p shell of Pb by half an eV or more, though hardly one in its 6s shell."], "caution": "Some of these results are doubtful; see the notes after them.", "structure": {"cell": {"a": 10.306, "b": 3.365, "c": 6.701, "beta": 115.17}, "sites": [["Bi", "4i", 0.2051, 0, 0.2265], ["Mg", "2c", 0, 0, 0.5], ["O", "4i", 0.1679, 0, 0.8056], ["O", "4i", 0.3779, 0, 0.5502]], "relaxed_in": "r²SCAN", "starting_structure": "a calculated one from the Materials Project"}, "values": {"host_band_gap_eV": 3.23, "stable_charges": [1, 0, -1], "transition_levels": [{"charges": "+1/0", "above_valence_band_eV": null, "below_conduction_band_eV": null}, {"charges": "0/-1", "above_valence_band_eV": 1.09, "below_conduction_band_eV": 2.14, "kind": "hole localised at the defect"}], "formation_energy_with_fermi_level_at_valence_band_top_eV": {"+1": 0.18, "0": 1.05, "-1": 2.14}, "formation_energy_with_fermi_level_in_mid_gap_eV": 0.52, "growth_for_these_energies": {"favours_the_defect": "most", "chemical_potentials_from_elements_at_0_K_eV": {"Pb": -1.4, "Bi": -1.56}, "in_equilibrium_with": ["the phases into which the crystal would decompose, in its place", "O₂ gas at 1000 K and 1 bar", "solid Bi₂O₃ from the Materials Project", "solid PbO from the Materials Project"]}, "unpaired_electrons": {"+1": 0, "0": 1, "-1": 0}}, "ground_state": {"method": "r²SCAN", "program": "our DFT code", "energy_above_hull_meV_per_atom": 49, "magnetic_order": "none"}, "notes_on_the_results": {"notes": ["Aligned by the mean electrostatic potential, HSE06's valence-band top lies 0.50 eV below r²SCAN's, and its conduction-band bottom 0.21 eV above r²SCAN's, whose gap is 2.53 eV with the supercell's settings. These values leave out spin–orbit coupling, which narrows the ground state's gap by 0.08 eV. Unless it is said below, a deep level stays put while those edges move, so its depth changes by that edge's shift.", "The formation energies and levels are from single points in our DFT code with r²SCAN, at the same k-point, on the structures that VASP relaxed: the perfect cell's and the defect's at charges of +1, 0 and −1, and also as the trapped hole distorts it. The elements' energies are our DFT code's too, as the chemical potentials are. The structures, the spins, the orbitals that decide which states count and the relaxation that follows a capture are VASP's. So are r²SCAN's own gap and band edges above, and the energy by which the perfect crystal traps a carrier, which therefore compares only roughly with the energies here.", "The level (+1/0) isn't settled, since if the localised hole comes out too deep, it comes out too near the valence band. The crossing (+1/−1) doesn't depend on that, and lies 0.98 eV above the valence-band top. At the level (0/−1) the hole is localised on a single Pb (one with 4 O neighbours). Its energy is taken from the orbital that it empties, in the distorted cell with that orbital filled, since r²SCAN would spread it out, and moves with the valence-band top from r²SCAN to HSE06. In our tests holes that spread this far over their neighbours came out 0.2 to 0.3 eV too deep in a cell of the usual size.", "At a charge of −1, it has 6 O at 2.35 to 2.73 Å, where Bi had 6 O at 2.14 to 2.68 Å. At a charge of +1, it has 5 O at 2.14 to 2.29 Å, where Bi had 3 O at 2.14 to 2.20 Å, and lies 0.3 Å off the site. At a charge of 0 the defect has the localised hole. 33% of its orbital is on one Pb, with 55% in all on six O nearby. The Pb's 4 bonds to O, of 2.35 to 2.62 Å, change by between −0.16 and +0.03 Å. The Pb moves 0.21 Å relative to those neighbours.", "These energies put the crystal 49 meV per atom above its competing phases of other formulas, so it is taken as level with them, which narrows the chemical potentials' range or fixes them.", "The following capture's numbers are only for information, and aren't settled, since the carrier is loosely trapped, and in GaN such a one's emission came out 0.8 eV too low. At a charge of 0 the defect can capture an electron from the conduction-band bottom, which frees 2.14 eV. The atoms then move, by 3.6 amu^½ Å in mass-weighted distance, and give 0.92 eV to phonons, so the emission peaks at 1.22 eV. Of that relaxation, 0.36 eV is the correction for the cell's size, mostly for the ions' polarisation beyond it. The motion and its forces are only those within the cell. By the forces that set off that motion, the phonons' mean energy is 50 meV, and so the Huang–Rhys factor is 18. That makes the band 0.51 eV wide at half its height in the cold, and 0.59 eV at 300 K. The two states' parabolas cross 0.40 eV up, which is the classical barrier to capture without light. Any error in HSE06's gap passes into these energies.", "By this method a hole also traps itself in the perfect crystal, by 0.36 eV, so no more than the rest of its depth binds it to the defect.", "These numbers aren't settled, and are only for information. Counted from the valence-band top, the runs put the level (+1/0) at 0.87 eV.", "O₂ is taken as no richer than at 1000 K and 1 bar, and all else is at 0 K. With the Fermi level less than 1.09 eV below the conduction-band bottom its energy is below zero, so it would form until it had pushed the Fermi level back.", "The charge 0 is stable by only 0.11 eV, which is within this method's error, so it may not be stable at all. Only the nearest neighbours are listed, so longer bonds may be left out. In such a compound of Bi, HSE06's gap may be too wide as well as too narrow, and the levels' depths err with it. The edges' error also passes into the formation energies of charged states, and of those with a shallow or localised carrier.", "The remaining notes are on the crystal's structure and ground state.", "The crystal's relaxation began in space group C2/m with 14 atoms in the primitive cell, and ended within 0.03 Å of a smaller cell in that group.", "Another structure of this formula, one built by analogy with a form of MgSb₂O₄, in space group P4_2/mbc, lies 39 meV per atom below the crystal.", "Without spin–orbit coupling, a wide gap in r²SCAN of an oxide of Bi is typically within about 10% of the measured edge of absorption."]}, "run_times": {"this_property": ["Our DFT code, r²SCAN single point, 2 runs (7 atoms): 7 s (108 k-points) and 19 s (450 k-points) on 4 vCPUs.", "Our DFT code, HSE06 single point with band energies (7 atoms, 108 k-points, bands at 3 k-points): 45 s on 16 vCPUs (Intel Xeon).", "Our DFT code, r²SCAN single point with band energies (7 atoms, 225 k-points, bands at 4 k-points): 9 s on 4 vCPUs (Intel Xeon Platinum 8488C).", "Our DFT code, r²SCAN DFPT Γ-point phonons, permittivity and Born charges with their ground state (7 atoms, 108 k-points, further k-points of its own for the field's response): 13 s on 16 vCPUs (AMD EPYC).", "pydefect, finite-size charge corrections, 15 runs: 2 to 4 s each on 4 vCPUs (AMD EPYC), summing to 36 s.", "Our DFT code, r²SCAN single point, 5 runs (56 atoms, 1 k-point): from 18 s (charged cell) to 42 s (spin-polarised) on 4 vCPUs (Intel Xeon), summing to 2.0 min.", "Our DFT code, r²SCAN single point with band energies (7 atoms, 225 k-points, bands at 18 k-points): 8 s on 4 vCPUs (Intel Xeon).", "Its runs, timed or not, include those on the perfect crystal, and any on an element, but not those behind its hull of competing phases."]}}